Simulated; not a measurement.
{"formula": "Mg3WO6", "space_group": "R-3", "property": "point defect", "of": {"defect": "Sm on Mg's site"}, "method": {"name": "HSE06 supercell at one k-point, with the atoms held where r²SCAN left them after a search in PBEsol, and corrected for its size, with the 4f electrons of Sm held in the core, as many as Sm³⁺ has", "program": "VASP 6.6.1, with our DFT code for the band gap and the permittivities, and pydefect 0.10.1 for the correction", "known_error": "This sort of defect wasn't checked systematically, but donors' levels deeper than 0.1 eV were 0.3 eV from measured ones on average, and anion vacancies' 0.5 eV; any level at which the 4f shell of Sm gains or loses an electron is missing, and so is any charge that needs one."}, "notes": ["Charges from +1 to −1 were calculated, in a supercell of 80 atoms whose images lie 10.2 Å apart. There, at one mean-value k-point, away from Γ, VASP relaxed ten defect structures with PBEsol, and then, with r²SCAN, the best at each charge that the defect held. A relaxation stops, often at its first step in the second functional, once it is predicted to gain under 4 meV more in the first or 8 meV in the second, and that gain is counted. One that runs out of steps may have up to 50 meV left. The size correction (after Kumagai and Oba) uses a static permittivity of 15 to 22 by axis.", "Only the nearest neighbours are listed, so longer bonds may be left out.", "In such a compound of W, HSE06's gap may be too wide as well as too narrow, and the levels' depths err with it.", "The remaining notes are on the crystal's structure and ground state.", "In a wide-gap oxide of Ti, V, Nb, Ta, Mo or W, the gap in r²SCAN is typically 0 to 15% below the measured edge of absorption, by our tests.", "With spin–orbit coupling a gap in r²SCAN is usually too narrow, so it needn't be nearer the real one than the gap without."], "caution": "Some of these results are doubtful; see the notes after them.", "structure": {"cell": {"a": 8.619, "c": 10.155}, "sites": [["Mg", "18f", 0.0423, 0.2698, 0.2075], ["W", "3a", 0, 0, 0], ["W", "3b", 0, 0, 0.5], ["O", "18f", 0.0211, 0.1862, 0.8859], ["O", "18f", 0.0248, 0.1979, 0.3974]], "relaxed_in": "r²SCAN", "starting_structure": "a calculated one from the Alexandria database"}, "values": {"host_band_gap_eV": 4.81, "stable_charges": [1, 0], "further_charges_may_be_stable": true, "transition_levels": [{"charges": "+1/0", "above_valence_band_eV": 3.94, "below_conduction_band_eV": 0.86}]}, "ground_state": {"method": "r²SCAN", "program": "our DFT code", "energy_above_hull_meV_per_atom": 33, "magnetic_order": "none"}, "notes_on_the_results": {"notes": ["VASP then ran HSE06 on two of the defect's structures and on the perfect cell, with the atoms held. Those are the states that were stable in r²SCAN or might become so, and the hybrid hasn't tested any other charge. The valence-band top is the perfect cell's highest level, moved by r²SCAN's step from its k-point to the true top, and the gap of 4.8 eV is HSE06's by our DFT code. These values leave out spin–orbit coupling, which narrows the ground state's gap by 0.10 eV.", "As the Fermi level rises through the gap, the defect's charge goes from +1 to 0. (+1/0) lies 3.94 eV above the valence-band top and 0.86 eV below the conduction-band bottom. No negative state was found to be stable in the gap (but no starting structure put a second electron into the first one's distortion).", "Counting from the valence-band top, the study from r²SCAN's energies, in the same gap, has (+1/0) at 3.61 eV. That study's energy at a charge of 0 isn't plain r²SCAN's, whose self-interaction tends to spread a carrier. The trapped electron's energy is taken from its orbital, as calculated in the same structure without that carrier.", "At a charge of +1, it has 6 O at 2.19 to 2.35 Å, where Mg had 6 O at 2.01 to 2.22 Å. At a charge of 0, with one unpaired electron and 81% of the atoms' spin on one W, it has 6 O at 2.21 to 2.35 Å, where Mg had 6 O at 2.01 to 2.22 Å.", "With self-interaction taken out, the study in r²SCAN traps an electron 1.20 eV from the conduction-band bottom, at a charge of 0. Methods can differ by half an eV or more on such a carrier, even on one structure.", "The 4f electrons of Sm are held in the core, so any band edge, level or trapping that they would bring is left out. At a charge of −1 the extra electrons spread widely from each of the search's usual starting structures that settled in PBEsol, whose conduction band lies too low. A DX centre isn't ruled out."]}, "run_times": {"this_property": ["Our DFT code, r²SCAN single point (20 atoms, 54 k-points): 12 s on 4 vCPUs (AMD EPYC).", "Our DFT code, HSE06 single point with band energies (20 atoms, 3×3×3 k-mesh, bands at 5 k-points): 60 s on 16 vCPUs (AMD EPYC).", "Our DFT code, r²SCAN single point with band energies (20 atoms, 108 k-points, bands at 4 k-points): 12 s on 4 vCPUs (AMD EPYC).", "Our DFT code, r²SCAN DFPT Γ-point phonons, permittivity and Born charges with their ground state (20 atoms, 54 k-points, further k-points of its own for the field's response): 34 s on 16 vCPUs (AMD EPYC).", "pydefect, finite-size charge corrections, 18 runs: 2 to 5 s each on 4 vCPUs (Intel Xeon), summing to 46 s.", "Its runs, timed or not, include those on the perfect crystal, and the semilocal search for the defect's structures."]}}